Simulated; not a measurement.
{"formula": "CsTmZnTe3", "space_group": "Cmcm", "property": "a lanthanide's 4f levels, the gap with them, and whether a valence holds", "method": {"name": "r²SCAN+U on the 4f shell, starting from the crystal as relaxed in r²SCAN+rVV10", "program": "our DFT code", "settings": {"U": 5, "valence": 3}, "run_in": "r²SCAN+U, with Tm³⁺ and U = 5 eV", "in_general": "The crystal is recalculated, unmoved, with U on the 4f electrons, their spins usually parallel, without spin–orbit coupling or multiplets. Gaps are mostly too narrow: at U = 5 eV, EuO gets 0.3 eV in its measured cell, against 0.9 measured (Steeneken, arXiv:1203.6771), and less if relaxed without U. Trivalent ions' 4f levels lie 1.5 to 2.5 eV too low against anions' states, which widens Ce³⁺'s gaps. Our DFT code or VASP gives the states and their weights on the 4f shell, and our own scripts steer the shell to its valence and read the levels from those weights.", "caveats": ["Against an anion's states this method often puts a trivalent ion's 4f levels 1.5 to 2.5 eV too low, as measured gaps show.", "The U of 5 eV was chosen here among published values, partly by the measured gaps of the lanthanides' sesquioxides, which may have included this crystal.", "Our PAW files hold the 4f electrons of Tm in the core, as those of a trivalent ion, so its 4f moments and levels are left out unless a method treats that shell by name."]}, "caution": "Some of these results are doubtful; see the notes after them.", "structure": {"cell": {"a": 4.346, "b": 16.742, "c": 11.509}, "sites": [["Cs", "4c", 0, 0.2549, 0.25], ["Tm", "4a", 0, 0, 0], ["Zn", "4c", 0, 0.5401, 0.25], ["Te", "4c", 0, 0.9419, 0.25], ["Te", "8f", 0, 0.3784, 0.5547]], "relaxed_in": "r²SCAN+rVV10", "starting_structure": "a measured one from the Crystallography Open Database"}, "values": {"band_gap_with_the_4f_electrons_by_r²SCAN+U_in_eV": 0.76, "position_of_the_highest_filled_4f_level_by_r²SCAN+U_in_eV": -5.7, "position_of_the_lowest_empty_4f_level_by_r²SCAN+U_in_eV": 0.8, "whether_the_4f_shell_keeps_its_valence_in_r²SCAN+U": true}, "notes_on_the_results": {"notes": ["4f levels: our DFT code calculated the crystal again in r²SCAN+U, with U − J = 5 eV on Tm's 4f electrons, which are in the valence, without spin–orbit coupling and without moving an atom. It started Tm as Tm³⁺, 4f¹², with all 4f spins parallel. Its U acts on the neutral atom's orbitals, made orthogonal to their neighbours'.", "The shell keeps that count. Its empty orbitals take 0.06 electrons more, by mixing with the neighbours' states.", "The highest filled 4f level is centred 5.7 eV below the top of the filled states that are less than half 4f, and the lowest empty one 0.8 eV above that top. Against an anion's states this method often puts a trivalent ion's 4f levels 1.5 to 2.5 eV too low, as measured gaps show.", "Band gap with the 4f electrons: 0.76 eV, from states that are 0% 4f to states that are 98% 4f. Between the states that are less than half 4f, it is about 1.7 eV.", "The spin moment on Tm, by Hirshfeld's partition, is 1.99 μB, and the net spin moment 2.00 μB per formula unit. By Hund's rules the free ion has an orbital moment too, which is left out here, and which adds to the spin, for J = 6 and gJ = 7.00 μB.", "Which orbitals start filled was chosen by a search in PBEsol+U, which doesn't prove that no filling is lower. That search had to be steered to this count, so another valence may be lower.", "That search and a first r²SCAN+U run were in our DFT code. The final run began from the first one's filling, and was free to descend from it to a nearby lower state. It did so, to a filling with less symmetry.", "Our comparisons with measurement were made on an earlier build, with other PAW data, and haven't been repeated on this one."], "on_the_method": {"caveats": ["Which orbitals start filled was chosen by a search in PBEsol+U, which doesn't prove that no filling is lower. That search had to be steered to this count, so another valence may be lower."]}}, "run_times": {"this_calculation": ["Our DFT code, r²SCAN+U ground state and band edges, after a search of 4f occupations in PBEsol+U (12 atoms, 20 k-points, spin-polarised): 5.6 min on 16 vCPUs (Intel Xeon).", "Our DFT code, r²SCAN+U ground state and band edges, from the first run's 4f occupations (12 atoms, 20 k-points, spin-polarised): 96 s on 16 vCPUs (Intel Xeon).", "Together these used 1.9 vCPU-hours."]}}